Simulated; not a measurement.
{"material": "amorphous SiO₂/largely crystalline HfO₂ with an oxide layer of Ge, at 10.9×10¹⁴ cations/cm²", "family": "thinner and thicker dipole layers between amorphous silica and largely crystalline hafnia", "design": {"dopant": "Ge", "codopant": null, "share": 50, "cations": 12}, "added_cations_1e14_per_cm2": {"Ge": 10.88}, "method": "Learned potentials made this structure. NEP89 quenched the two films, and PET-MAD relaxed them, and then, with every mass set to 25 u, melted the middle of the stack at 5000 K, held it at 3200 K for 4.5 ps, cooled it to 1400 K in 9 ps and then to 100 K, and relaxed it. r²SCAN at 500 eV (PAW, Γ point, dipole correction) then relaxed it for up to 12 steps, towards 0.12 eV/Å. Atoms tagged 0 stayed where the potentials put them, and those tagged 2 moved as one body. The undoped stacks' and crystalline oxides' values were calculated beforehand in the DFT code, with the same PAW files. A threshold shift is the vacuum step of a blank, which is the same stack with a layer of HfO₂, less this stack's. The blank's layer has as many cations as this one. What HSE06 adds to the blank is taken from a blank with eight. No cell was tested for whether bonds still join the silica to the hafnia.", "check_against_measurements": "At this dose the method failed its check. With La, Al and Y, mean shifts from the blank were 0.37 V off, where predicting no shift gives 0.29, though the three came out in the measured order. From the stack with no layer, which wasn't the check's zero, they were 0.20 V off. The measured values were interpolated or scaled from other doses, and the other elements and quantities are unchecked at this one. No measured shift was compared for Ge.", "limits": "There is no silicon channel, gate metal or fixed charge, and the layer was put at the interface by hand. The potentials have no explicit long-range electrostatics. PET-MAD's energies favour large dipoles more than r²SCAN's do, so it probably exaggerates differences between layers. The slab's free faces can set its gap. The melt's height is fixed by an assumed volume for each oxide, which the added thickness mostly repeats.", "note": "This is one small glass. Its step scatters from glass to glass by 0.6 to 1.2 V, depending on the layer, so only the mean of many is a prediction. A state's shares are as the DFT code divides it among the atoms, and another division would give other shares.", "zero_of_the_shifts": "The blank only adds HfO₂ to HfO₂, which should shift nothing, yet its vacuum step lies 0.41 ± 0.05 V from that of the stack with no layer, for an unknown cause. So the zero of these shifts is unsure by about that much, and those from the blank were mostly more negative than the measured ones. This layer's mean shift is negative from the blank and positive from the stack with no layer, so the calculation doesn't show which way it moves a threshold.", "threshold_shift_of_all_cells_V": {"mean": -0.323, "standard_error": 0.074, "cells": 127, "mean_from_the_stack_with_no_layer": 0.088}, "r2SCAN": {"vacuum_step_hafnia_less_silica_eV": -0.053, "slab_gap_eV": 2.68, "highest_filled_state_shares": {"Si": 0.0, "O": 0.93, "Hf": 0.07, "Ge": 0.0}, "lowest_empty_state_shares": {"Si": 0.05, "O": 0.59, "Hf": 0.03, "Ge": 0.33}, "threshold_shift_V": -1.634, "largest_force_left_eV_per_angstrom": 0.105, "dopants": {"Ge": {"effective_coordination_number": 4.0, "oxygen_bond_angstrom": 1.761, "share_of_its_oxygens_on_Si": 0.24, "share_of_its_oxygens_on_Hf": 0.55}}, "Si_O_Si_bridges": 42, "oxygens_on_one_Si": 12, "O_O_bonds": 0}, "structure_from_the_learned_potentials": {"cell_angstrom": [10.5, 10.5, 30.0], "elements": "Si O Si O O O O O O Si O O O O Si Si O Si O Si O O O O Si O Si Si O O Si O O Si Si Si O O O Si O Si O O O Si Si Si Si O O O O O O O O O O O Si Si O O Si O O Si O O O O Hf O O O O O O O O O O O Hf Hf Hf O Hf O O O O O Hf Hf O O Hf O Hf O O O Hf O O O O Hf Hf O O Hf O O O O Hf Hf O O Hf Hf O O Hf O O Hf O O O Hf Hf O O O Hf O Hf O Hf O O O O Ge O O Ge O Ge Ge O O O O O O O Ge O Ge O O Ge O Ge O O O Ge O Ge O Ge O O Ge", "tags": "111010101100101011100001100001100000100110101101111001101110001000011100111121222112111212221112212122221211222122212111211211122111122112212222111111111111111111111111111111111111", "positions_angstrom": [[7.59, 2.982, 11.071], [0.336, 9.834, 14.5], [3.39, 9.775, 11.559], [9.895, 1.526, 6.035], [7.379, 3.097, 14.681], [2.95, 8.216, 5.313], [4.452, 9.04, 12.549], [3.954, 6.67, 8.737], [9.068, 2.857, 11.901], [1.331, 6.207, 13.162], [7.539, 0.433, 5.266], [5.524, 9.154, 5.238], [1.226, 7.115, 11.811], [8.316, 4.594, 7.678], [1.98, 10.281, 14.154], [4.426, 3.384, 8.56], [10.264, 2.114, 14.339], [7.144, 4.97, 8.718], [2.024, 2.446, 10.307], [0.412, 2.685, 6.578], [1.203, 8.597, 7.224], [1.874, 0.763, 8.202], [1.94, 2.366, 6.161], [7.15, 6.58, 9.014], [7.03, 7.94, 9.947], [10.326, 4.081, 6.013], [7.068, 9.426, 5.708], [8.041, 10.284, 8.307], [0.317, 2.795, 8.206], [5.518, 8.428, 9.839], [3.413, 4.146, 13.68], [9.375, 7.399, 7.258], [2.1, 6.208, 6.807], [9.219, 7.242, 5.64], [4.06, 9.236, 5.967], [2.875, 1.327, 7.012], [0.133, 5.127, 13.325], [3.12, 4.274, 8.232], [8.546, 5.795, 5.315], [9.28, 1.302, 11.235], [7.852, 9.35, 9.678], [1.636, 7.568, 6.034], [7.301, 7.495, 11.502], [5.764, 4.244, 8.207], [7.526, 4.244, 10.123], [3.449, 2.306, 11.083], [8.265, 1.59, 6.143], [4.161, 8.276, 9.021], [0.491, 6.782, 10.399], [4.537, 3.048, 10.133], [7.828, 1.48, 10.446], [0.289, 7.352, 5.108], [3.415, 0.221, 5.968], [9.585, 6.097, 10.949], [3.126, 8.954, 10.142], [9.588, 9.929, 7.972], [9.081, 7.713, 13.595], [6.388, 3.036, 12.139], [2.074, 10.065, 12.535], [7.849, 1.303, 7.722], [10.303, 8.498, 8.021], [2.657, 5.803, 8.281], [1.449, 5.919, 9.41], [7.112, 9.356, 7.34], [8.732, 4.411, 6.134], [4.313, 8.902, 7.518], [8.168, 8.371, 5.106], [1.046, 1.754, 9.219], [10.433, 1.032, 10.166], [0.049, 8.092, 9.57], [4.19, 2.051, 7.658], [7.878, 3.098, 5.642], [2.753, 2.244, 16.425], [5.809, 2.119, 19.844], [0.895, 9.454, 21.494], [2.766, 3.741, 15.074], [0.819, 4.252, 24.893], [4.31, 4.209, 21.187], [4.32, 4.253, 24.893], [0.82, 9.502, 24.893], [9.572, 1.843, 22.884], [5.819, 6.071, 20.064], [4.956, 4.665, 13.889], [7.82, 9.501, 24.892], [7.815, 1.09, 19.384], [9.43, 3.868, 14.244], [5.891, 9.221, 20.961], [4.321, 9.501, 24.893], [1.92, 8.285, 20.216], [6.071, 9.818, 23.073], [6.069, 1.845, 22.884], [9.571, 9.818, 23.072], [8.637, 9.597, 18.66], [6.0, 10.17, 19.269], [4.319, 0.914, 19.451], [2.57, 8.351, 24.464], [4.317, 7.061, 24.831], [2.712, 6.247, 19.864], [9.571, 3.102, 24.466], [0.856, 5.228, 21.313], [4.321, 5.686, 23.363], [7.822, 4.252, 24.894], [7.823, 7.06, 24.834], [4.322, 1.811, 24.84], [9.53, 9.256, 20.781], [2.57, 4.57, 23.075], [2.289, 10.356, 19.442], [3.885, 0.467, 17.356], [9.571, 4.566, 23.071], [6.071, 3.101, 24.467], [9.571, 8.35, 24.464], [7.683, 0.015, 21.232], [0.82, 7.06, 24.837], [4.322, 0.439, 23.368], [2.565, 7.097, 22.879], [4.428, 0.145, 21.288], [0.821, 1.811, 24.839], [7.282, 8.286, 16.285], [6.52, 1.4, 15.751], [0.876, 1.487, 19.037], [2.572, 1.849, 22.885], [9.497, 2.155, 18.217], [9.763, 4.002, 20.865], [2.57, 3.103, 24.468], [1.213, 3.167, 17.445], [4.096, 5.02, 18.247], [2.526, 4.254, 20.396], [6.072, 4.569, 23.075], [6.071, 7.094, 22.881], [6.265, 3.871, 20.589], [7.672, 8.059, 20.776], [5.03, 7.601, 17.791], [7.995, 5.327, 21.1], [7.822, 0.436, 23.366], [0.82, 5.688, 23.363], [0.887, 2.865, 20.51], [9.96, 8.095, 16.515], [7.821, 1.81, 24.835], [0.822, 0.438, 23.367], [9.913, 0.602, 20.065], [7.823, 5.685, 23.364], [9.574, 7.094, 22.881], [6.07, 8.351, 24.463], [2.572, 9.822, 23.076], [4.942, 2.846, 16.517], [2.322, 8.216, 18.053], [2.973, 2.464, 19.156], [8.512, 8.305, 17.547], [2.915, 9.214, 14.943], [8.101, 6.75, 18.304], [4.325, 6.674, 19.146], [8.099, 2.805, 20.623], [10.275, 8.056, 14.839], [8.572, 6.633, 12.291], [5.164, 7.594, 14.822], [6.16, 5.457, 16.223], [9.533, 4.415, 16.093], [2.745, 5.487, 13.079], [1.345, 0.591, 17.126], [4.236, 8.164, 20.26], [9.875, 4.746, 19.009], [9.51, 0.58, 14.134], [3.376, 2.988, 12.539], [6.491, 4.085, 13.53], [0.054, 7.904, 19.727], [7.073, 1.277, 17.511], [5.483, 4.314, 17.413], [5.354, 0.102, 14.818], [4.592, 9.138, 14.307], [8.143, 0.339, 15.074], [2.338, 1.208, 14.736], [9.318, 0.23, 12.422], [5.915, 7.19, 16.357], [6.735, 4.151, 18.604], [7.523, 6.566, 19.921], [1.216, 7.186, 14.46], [10.017, 3.733, 17.619], [3.902, 0.76, 11.159], [7.899, 5.198, 13.215], [2.511, 9.851, 17.639]]}, "structure_after_r2SCAN": {"cell_angstrom": [10.5, 10.5, 30.0], "elements": "Si O Si O O O O O O Si O O O O Si Si O Si O Si O O O O Si O Si Si O O Si O O Si Si Si O O O Si O Si O O O Si Si Si Si O O O O O O O O O O O Si Si O O Si O O Si O O O O Hf O O O O O O O O O O O Hf Hf Hf O Hf O O O O O Hf Hf O O Hf O Hf O O O Hf O O O O Hf Hf O O Hf O O O O Hf Hf O O Hf Hf O O Hf O O Hf O O O Hf Hf O O O Hf O Hf O Hf O O O O Ge O O Ge O Ge Ge O O O O O O O Ge O Ge O O Ge O Ge O O O Ge O Ge O Ge O O Ge", "tags": "111010101100101011100001100001100000100110101101111001101110001000011100111121222112111212221112212122221211222122212111211211122111122112212222111111111111111111111111111111111111", "positions_angstrom": [[7.575, 2.939, 11.09], [0.591, 9.64, 14.315], [3.487, 9.673, 11.417], [9.895, 1.526, 6.035], [7.63, 2.841, 14.525], [2.95, 8.216, 5.313], [4.53, 8.813, 12.308], [3.954, 6.67, 8.737], [9.103, 2.76, 11.843], [1.469, 6.005, 12.977], [7.539, 0.433, 5.266], [5.524, 9.154, 5.238], [1.328, 6.996, 11.69], [8.316, 4.594, 7.678], [2.228, 10.124, 14.023], [4.426, 3.384, 8.56], [10.542, 1.897, 14.02], [7.15, 4.944, 8.736], [2.071, 2.36, 10.316], [0.412, 2.685, 6.578], [1.203, 8.597, 7.224], [1.874, 0.763, 8.202], [1.94, 2.366, 6.161], [7.139, 6.554, 9.013], [7.05, 7.916, 9.954], [10.326, 4.081, 6.013], [7.068, 9.426, 5.708], [8.041, 10.284, 8.307], [0.317, 2.795, 8.206], [5.545, 8.423, 9.807], [3.531, 3.96, 13.588], [9.375, 7.399, 7.258], [2.1, 6.208, 6.807], [9.219, 7.242, 5.64], [4.06, 9.236, 5.967], [2.875, 1.327, 7.012], [0.223, 4.992, 13.13], [3.12, 4.274, 8.232], [8.546, 5.795, 5.315], [9.253, 1.212, 11.158], [7.864, 9.332, 9.669], [1.636, 7.568, 6.034], [7.352, 7.436, 11.488], [5.764, 4.244, 8.207], [7.544, 4.189, 10.114], [3.53, 2.174, 11.036], [8.265, 1.59, 6.143], [4.193, 8.253, 8.99], [0.492, 6.736, 10.335], [4.572, 3.012, 10.115], [7.779, 1.433, 10.431], [0.289, 7.352, 5.108], [3.415, 0.221, 5.968], [9.604, 6.031, 10.853], [3.102, 8.903, 10.021], [9.588, 9.929, 7.972], [9.32, 7.644, 13.406], [6.456, 3.054, 12.208], [2.213, 9.96, 12.401], [7.849, 1.303, 7.722], [10.303, 8.498, 8.021], [2.657, 5.803, 8.281], [1.406, 5.872, 9.322], [7.112, 9.356, 7.34], [8.732, 4.411, 6.134], [4.313, 8.902, 7.518], [8.168, 8.371, 5.106], [1.055, 1.751, 9.215], [10.412, 1.016, 10.086], [0.059, 8.085, 9.56], [4.19, 2.051, 7.658], [7.878, 3.098, 5.642], [3.082, 2.021, 16.289], [6.14, 1.69, 19.484], [1.27, 8.871, 21.079], [2.931, 3.58, 15.008], [1.185, 3.872, 24.469], [4.64, 3.749, 20.746], [4.687, 3.873, 24.47], [1.186, 9.122, 24.47], [9.938, 1.463, 22.46], [6.174, 5.592, 19.68], [5.02, 4.584, 13.759], [8.187, 9.12, 24.469], [8.124, 0.646, 19.029], [9.613, 3.62, 14.005], [6.239, 8.742, 20.595], [4.688, 9.121, 24.47], [2.239, 7.809, 19.711], [6.438, 9.438, 22.65], [6.435, 1.465, 22.46], [9.938, 9.438, 22.649], [8.922, 9.23, 18.323], [6.321, 9.677, 18.889], [4.701, 0.446, 19.045], [2.936, 7.971, 24.04], [4.684, 6.681, 24.407], [3.056, 5.761, 19.396], [9.938, 2.721, 24.042], [1.196, 4.783, 20.902], [4.687, 5.306, 22.94], [8.189, 3.872, 24.47], [8.189, 6.68, 24.41], [4.688, 1.431, 24.417], [9.886, 8.773, 20.403], [2.937, 4.19, 22.651], [2.658, 9.92, 19.033], [4.274, 0.07, 16.955], [9.938, 4.185, 22.647], [6.437, 2.721, 24.043], [9.938, 7.97, 24.041], [8.025, -0.463, 20.839], [1.187, 6.679, 24.414], [4.688, 0.059, 22.944], [2.931, 6.717, 22.456], [4.783, -0.314, 20.882], [1.188, 1.43, 24.416], [7.648, 7.909, 15.889], [6.763, 1.044, 15.464], [1.175, 1.01, 18.667], [2.939, 1.468, 22.462], [9.767, 1.677, 17.866], [10.097, 3.462, 20.591], [2.937, 2.723, 24.044], [1.439, 2.798, 17.229], [4.517, 4.659, 17.727], [2.828, 3.816, 20.03], [6.438, 4.189, 22.652], [6.438, 6.714, 22.458], [6.603, 3.422, 20.252], [8.029, 7.577, 20.337], [5.459, 7.163, 17.42], [8.344, 4.869, 20.734], [8.188, 0.056, 22.942], [1.187, 5.308, 22.94], [1.258, 2.395, 20.13], [10.303, 7.821, 16.31], [8.187, 1.43, 24.412], [1.189, 0.058, 22.943], [10.289, 0.14, 19.759], [8.189, 5.305, 22.94], [9.94, 6.714, 22.458], [6.437, 7.971, 24.04], [2.938, 9.442, 22.653], [5.288, 2.539, 16.097], [2.709, 7.82, 17.578], [3.35, 2.042, 18.602], [8.802, 7.923, 17.236], [3.16, 8.997, 14.755], [8.385, 6.323, 17.87], [4.7, 6.218, 18.743], [8.418, 2.342, 20.285], [10.546, 7.859, 14.635], [8.633, 6.528, 12.236], [5.411, 7.282, 14.487], [6.604, 5.07, 15.716], [9.796, 4.065, 15.865], [2.825, 5.204, 12.833], [1.686, 0.207, 16.774], [4.583, 7.681, 19.856], [10.073, 4.282, 18.766], [9.77, 0.363, 13.936], [3.506, 2.735, 12.524], [6.621, 4.048, 13.697], [0.36, 7.491, 19.208], [7.253, 0.88, 17.226], [5.933, 3.941, 17.01], [5.693, -0.252, 14.428], [4.81, 8.838, 14.04], [8.482, 0.086, 14.96], [2.682, 1.031, 14.549], [9.355, 0.063, 12.258], [6.277, 6.829, 15.946], [7.147, 3.72, 18.213], [7.891, 6.063, 19.506], [1.469, 6.965, 14.283], [10.24, 3.312, 17.36], [4.032, 0.64, 10.993], [8.027, 5.112, 13.188], [2.89, 9.465, 17.193]]}, "run_times": ["melt and quench of 2 cells with the learned potential PET-MAD, 64 runs (180 atoms): 3,212 to 9,440 s each on 4 vCPUs (AMD EPYC, Intel Xeon).", "r²SCAN relaxation, 128 runs (180 atoms): 86 to 940 s each on 16 vCPUs (AMD EPYC, Intel Xeon).", "HSE06 single point, 4 runs (180 atoms): 495 to 1,134 s each on 16 vCPUs (AMD EPYC)."]}